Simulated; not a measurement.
{"formula": "ScHf2Fe4Si4", "space_group": "C2/m", "property": "altermagnetism and spin splitting", "method": {"name": "r²SCAN", "program": "dft", "known_error": "Its classing of a given order agreed with a second analysis for all 137 antiferromagnets in our tests, so it is as sure as the calculated order and structure."}, "notes": ["In the calculated order, spins are parallel out to 2.62 Å, and opposed in all of the Fe2–Fe2 pairs at 2.90 Å and in none of the Fe1–Fe1 pairs at 3.89 Å. An element's sites are numbered as they come in the structure. The real crystal's pattern can be another.", "The values leave out spin–orbit coupling.", "The remaining notes are on the crystal's structure and ground state.", "r²SCAN puts the magnetic metals Cr, Fe and Co too low in energy beside many of their compounds, so one that has been made can seem unstable, most of all where that element is among its competing phases.", "r²SCAN can give a metal moments that are too large, or that the real one lacks, and can choose the wrong order."], "structure": {"cell": {"a": 14.115, "b": 3.892, "c": 6.541, "beta": 116.67}, "sites": [["Sc", "2a", 0, 0, 0], ["Hf", "4i", 0.1239, 0, 0.5993], ["Fe", "4i", 0.3131, 0, 0.0043], ["Fe", "4i", 0.3282, 0, 0.6403], ["Si", "4i", 0.2208, 0, 0.2407], ["Si", "4i", 0.495, 0, 0.3056]], "relaxed_in": "r²SCAN", "starting_structure": "a calculated one from the Open Quantum Materials Database"}, "values": {"is_altermagnet": false, "largest_spin_moment_within_a_sphere_μB": 2.46, "best_other_order_less_best_altermagnet_meV_per_magnetic_atom": -155}, "ground_state": {"method": "r²SCAN", "program": "dft", "energy_above_hull_meV_per_atom": 30, "magnetic_order": "antiferromagnetic"}, "notes_on_the_results": {"notes": ["It isn't an altermagnet, since a translation takes one spin's atoms to the other's, which makes the two spins' bands the same at every k-point. Of the orders that were searched, the best altermagnet lies 155 meV per Fe higher. That compares the best order of each sort on the structure and k-points of the search's rougher runs, and so leaves out what each gains by relaxing.", "The remaining notes are on the crystal's structure and ground state.", "The crystal's relaxation began in space group Immm with 11 atoms in the primitive cell, and didn't keep that symmetry.", "Against the structure on which the magnetic orders were first compared, the lowest one's relaxation shifts atoms by up to 0.16 Å."]}}